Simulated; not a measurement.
{"material": "Pnma TiB(101) on R-3m PtCoO₂(0001)", "family": "joints between two conductors", "design": {"substrate": "PtCoO2", "film": "TiB", "fit": 1}, "method": "One abrupt interface between two stoichiometric slabs in vacuum, at 0 K, with the film strained to the substrate. Indices are on the axes of each space group's standard setting. Each crystal was relaxed beforehand in r²SCAN+rVV10 in VASP. The learned potential PET-MAD ranked its faces and endings, and with D3 chose the arrangement, and but for magnetic metals and some other magnets set the film's thinning and inner displacements and each slab's far face, which DFT holds as they are. r²SCAN+rVV10 in our DFT code (PAW, 480 eV, dipole correction) relaxed up to 6 Å on each side of the interface, and the same atoms of each slab alone, for up to three pairs of endings. The values are those of the pair with the highest work of separation less the cost of its two cuts, which is the potential's less what the bare slabs gain in DFT.", "check_against_measurements": {"summary": "The works were compared with published values for 30 pairs. The 6 pairs of solid elements, whose values rest on estimated surface energies, were 0.27 J/m² off (root mean square), but the 24 of a metal on a carbide, nitride or boride, mostly measured as liquid drops and then raised by 28% (the median by which the solid metals' calculated surface energies exceed their liquids' measured surface tensions), were 1.3 J/m² too high on average, and their differences hardly beat predicting none (1.15 against 1.26 J/m²). The work functions of 41 faces, nearly all of elements, were 0.31 eV off, and 0.11 eV too low on average. Works between other compounds, and the distance, are unchecked. About a fifth of the library was added after this comparison: most of its magnets, ordered alloys and semimetals, every crystal of over 24 atoms, and those with Pr, Nd or a noble gas.", "properties": {"work of separation": {"bar": "missed, with an error in a change of 1.18 J/m², against a bar of 0.45 and 1.44 for predicting no change", "least_change_taken_as_resolved": "1.45 J/m²"}, "contact potential": {"bar": "missed, with an error in a change of 0.41 eV, against a bar of 0.30 and 0.82 for predicting no change", "least_change_taken_as_resolved": "0.45 eV"}}}, "warnings": ["Nothing tests how far the two crystals would react in time, or whether this interface could be grown. Other faces, endings or oxygen contents can give very different values."], "caution": "Some of these results are doubtful; see the notes after them.", "substrate": {"formula": "PtCoO2", "space_group": "R-3m", "lattice_lengths_A": [2.815, 2.815, 17.819], "face": "(0001)", "cells_in_the_ending": 1, "outer_planes_before_relaxing": "Pt, O at 2.0 Å, Co at 3.0 Å", "on_the_relaxed_bare_face": "each element's outermost atom lies at a depth of 0.0 Å for Pt, 2.0 Å for O and 3.0 Å for Co", "bare_work_function_eV": 5.26}, "film": {"formula": "TiB", "space_group": "Pnma", "lattice_lengths_A": [6.101, 3.047, 4.554], "face": "(101)", "cells_in_the_ending": 1, "outer_planes_before_relaxing": "Ti, Ti at 0.4 Å, TiB at 1.4 Å, B at 1.8 Å", "on_the_relaxed_bare_face": "each element's outermost atom lies at a depth of 0.0 Å for Ti and 1.5 Å for B", "note": "The lattice lengths are the unstrained crystal's, and the bare levels the strained film's.", "bare_work_function_eV": 3.9}, "fit": "4 cells of TiB(101) on 14 of PtCoO₂(0001), with [12-1] along [1-100], in 96.1 Å² and 240 atoms; the film is strained by +4.2% and −0.6% in the plane and −0.4% along its normal", "values": {"work_of_separation_J_per_m2": 6.89, "shortest_distance_across_A": 2.23, "contact_potential_eV": -1.36}, "standard_errors": {}, "definitions": {"work_of_separation_J_per_m2": "The energy to part the interface into two relaxed slabs, with the film still strained.", "shortest_distance_across_A": "The shortest distance between an atom of the substrate and one of the film.", "contact_potential_eV": "The film's work function less the substrate's, on the bare faces that join."}, "search": ["the learned potential PET-MAD, with D3's dispersion, relaxed 96 placings of 6 pairs of endings, and has a work of separation of 6.97 J/m² for this one", "PtCoO₂ ends, before relaxing and in one cell of its face, in Pt, O at 2.0 Å, Co at 3.0 Å", "TiB ends, before relaxing and in one cell of its face, in Ti, Ti at 0.4 Å, TiB at 1.4 Å, B at 1.8 Å"], "other_endings": ["in the same DFT with TiB ending in Ti, TiB at 1.0 Å, B at 1.4 Å, B₂ at 2.0 Å, which ranks 0.73 J/m² behind: contact potential −2.07 eV and work of separation 6.33 J/m², with a bare work function of 3.19 eV for TiB and B–Pt nearest across (its joined cell's furthest atom, of Pt, moved 1.96 Å; less sure, for a rearranged joined cell and the start of a reaction or of mixing)", "in the same DFT with TiB ending in TiB, B at 0.5 Å, B₂ at 1.1 Å, Ti at 1.5 Å, which ranks 1.02 J/m² behind: contact potential −1.08 eV and work of separation 5.86 J/m², with a bare work function of 4.18 eV for TiB and B–Pt nearest across (its joined cell's furthest atom, of Pt, moved 1.17 Å; less sure, for the start of a reaction or of mixing)"], "bonding": "shortest distance across 2.23 Å (B–Pt, the film's atom first); contacts within 1.17 times their covalent radii and 0.7 Å of both atoms' shortest: B–Pt 2.1 per nm² at 2.23–2.34 Å, Ti–Pt 41.6 per nm² at 2.34–3.04 Å", "structure": {"cell_A": [[-8.446, -4.876, 0.0], [2.815, -9.753, 0.0], [0.0, 0.0, 38.4]], "symbols": "O Co O Pt O Co O Pt O Co O Pt O Co O Pt O Co O Pt O Co O Pt O Co O Pt O Co O Pt O Co O Pt O Co O Pt O Co O Pt O Co O Pt O Co O Pt O Co O Pt O Co O Pt O Co O Pt O Co O Pt O Co O Pt O Co O Pt O Co O Pt O Co O Pt O Co O Pt O Co O Pt O Co O Pt O Co O Pt O Co O Pt O Co O Pt O Co O Pt Ti B B B B Ti Ti Ti Ti B B B B Ti Ti Ti Ti B B B B Ti Ti Ti Ti B B B B Ti Ti Ti Ti B B B B Ti Ti Ti Ti B B B B Ti Ti Ti Ti B B B B Ti Ti Ti Ti B B B B Ti Ti Ti Ti B B B B Ti Ti Ti Ti B B B B Ti Ti Ti Ti B B B B Ti Ti Ti Ti B B B B Ti Ti Ti Ti B B B B Ti Ti Ti Ti B B B B Ti Ti Ti Ti B B B B Ti Ti Ti Ti B B B B Ti Ti Ti", "substrate_atoms": 112, "positions_from_the_learned_potential_A": [[-2.81, -11.38, 6.66], [-4.22, -10.57, 7.53], [-5.63, -9.75, 8.52], [-5.63, -9.75, 10.49], [-5.65, -9.74, 12.49], [-2.83, -11.38, 13.48], [-4.23, -10.56, 14.41], [-3.74, -11.02, 17.8], [-4.22, -8.94, 6.66], [-5.63, -8.13, 7.53], [-7.04, -7.32, 8.52], [-7.04, -7.32, 10.49], [-7.04, -7.32, 12.49], [-4.23, -8.96, 13.45], [-5.62, -8.13, 14.42], [-5.43, -7.8, 16.58], [-5.63, -6.5, 6.66], [-7.04, -5.69, 7.53], [-8.44, -4.88, 8.52], [-0.0, -0.0, 10.49], [-5.62, -14.61, 12.49], [-5.62, -6.51, 13.44], [-7.04, -5.69, 14.37], [-7.08, -5.81, 16.47], [-1.41, -8.94, 6.66], [-2.81, -8.13, 7.53], [-4.22, -7.32, 8.52], [-4.22, -7.32, 10.49], [-4.22, -7.32, 12.48], [-1.41, -8.96, 13.43], [-2.82, -8.17, 14.39], [-2.98, -8.75, 16.56], [-2.81, -6.5, 6.66], [-4.22, -5.69, 7.53], [-5.63, -4.88, 8.52], [-5.63, -4.88, 10.49], [-5.64, -4.87, 12.49], [-2.8, -6.51, 13.43], [-4.2, -5.7, 14.37], [-3.28, -6.03, 16.35], [-4.22, -4.06, 6.66], [-5.63, -3.25, 7.53], [-4.22, -12.19, 8.52], [-4.22, -12.19, 10.49], [-4.22, -12.19, 12.5], [-4.22, -4.06, 13.47], [-5.63, -3.27, 14.45], [-5.65, -3.51, 16.69], [1.41, -8.94, 6.66], [0.0, -8.13, 7.53], [-1.41, -7.32, 8.52], [-1.41, -7.32, 10.49], [-1.4, -7.33, 12.48], [1.41, -8.93, 13.44], [-0.01, -8.11, 14.37], [-0.45, -8.2, 16.43], [0.0, -6.5, 6.66], [-1.41, -5.69, 7.53], [-2.81, -4.88, 8.52], [-2.82, -4.88, 10.49], [-2.81, -4.88, 12.49], [0.0, -6.48, 13.45], [-1.4, -5.68, 14.4], [-0.6, -5.49, 17.02], [-1.41, -4.06, 6.66], [-2.81, -3.25, 7.53], [-4.22, -2.44, 8.52], [-4.22, -2.44, 10.49], [-4.23, -2.44, 12.5], [-1.42, -4.06, 13.47], [-2.82, -3.25, 14.42], [-3.01, -3.58, 17.19], [-2.81, -1.63, 6.66], [-1.41, -10.57, 7.53], [-2.81, -9.75, 8.52], [-2.82, -9.75, 10.49], [-2.82, -9.78, 12.49], [-2.82, -1.64, 13.46], [-1.41, -10.59, 14.41], [-1.07, -10.93, 16.61], [-5.63, -11.38, 6.66], [1.41, -5.69, 7.53], [0.0, -4.88, 8.52], [-0.0, -4.88, 10.49], [-0.0, -4.86, 12.5], [-5.64, -11.35, 13.46], [1.4, -5.68, 14.4], [-6.45, -10.1, 17.79], [-7.04, -8.94, 6.66], [0.0, -3.25, 7.53], [-1.41, -2.44, 8.52], [-1.41, -2.44, 10.49], [-1.41, -2.44, 12.49], [-7.05, -8.94, 13.48], [-0.03, -3.24, 14.43], [-0.45, -2.87, 16.64], [0.0, -1.63, 6.66], [-1.41, -0.81, 7.53], [0.0, -9.75, 8.52], [-0.0, -9.75, 10.49], [0.01, -9.75, 12.48], [-0.01, -1.62, 13.44], [1.41, -10.54, 14.38], [1.57, -9.98, 16.52], [-7.04, -4.06, 6.66], [-5.63, -13.0, 7.53], [1.41, -7.32, 8.52], [1.41, -7.32, 10.49], [1.41, -7.3, 12.48], [-4.22, -13.81, 13.46], [-5.63, -12.96, 14.43], [-5.7, -12.39, 16.52], [-2.44, -7.9, 31.74], [-1.63, -10.01, 31.44], [-1.58, -5.69, 31.24], [-0.45, -6.96, 31.03], [-3.19, -9.8, 30.75], [-2.42, -12.13, 30.58], [-1.25, -9.06, 29.45], [-1.8, -6.22, 29.09], [-3.45, -10.52, 28.26], [0.12, -5.5, 28.01], [-2.6, -8.32, 27.74], [-1.5, -9.71, 27.24], [-1.38, -5.13, 27.06], [-0.64, -7.46, 26.8], [-2.28, -11.77, 25.91], [-2.81, -8.84, 25.5], [-1.65, -5.83, 24.61], [-0.89, -8.14, 24.36], [-3.6, -10.92, 24.14], [0.31, -5.0, 23.65], [-2.4, -7.78, 23.42], [-1.64, -10.09, 23.19], [-0.49, -7.08, 22.3], [-3.82, -11.5, 21.92], [-2.65, -8.44, 20.98], [-1.9, -10.76, 20.81], [-1.81, -6.25, 20.5], [-0.66, -7.63, 20.05], [-3.39, -10.39, 19.94], [0.13, -5.41, 19.58], [-1.52, -9.76, 18.67], [-2.02, -6.98, 18.28], [0.38, -9.12, 31.74], [-1.63, -1.48, 31.44], [1.23, -6.91, 31.24], [-6.08, -13.06, 31.03], [-0.37, -11.02, 30.75], [-2.42, -3.59, 30.58], [1.57, -10.28, 29.45], [1.01, -7.44, 29.09], [-0.64, -11.74, 28.26], [-5.51, -11.6, 28.01], [0.21, -9.54, 27.74], [-1.5, -1.17, 27.24], [1.43, -6.35, 27.06], [2.18, -8.68, 26.8], [-2.28, -3.24, 25.91], [0.0, -10.05, 25.5], [1.17, -7.05, 24.61], [1.92, -9.36, 24.36], [-3.6, -2.39, 24.14], [-5.32, -11.09, 23.66], [0.42, -9.0, 23.42], [-1.64, -1.55, 23.19], [2.35, -8.29, 22.31], [-3.84, -2.97, 21.91], [0.2, -9.67, 20.98], [-1.91, -2.24, 20.8], [1.03, -7.44, 20.58], [2.16, -8.77, 20.08], [-0.59, -11.58, 20.0], [-5.45, -11.49, 19.67], [-1.72, -1.55, 18.49], [0.91, -7.96, 18.3], [-5.25, -6.68, 31.74], [-4.44, -8.79, 31.44], [-4.4, -4.47, 31.24], [-3.26, -5.74, 31.03], [-6.01, -8.58, 30.75], [-5.24, -10.91, 30.58], [-4.06, -7.84, 29.45], [-4.62, -5.0, 29.09], [-6.27, -9.3, 28.26], [-2.69, -4.29, 28.01], [-5.42, -7.1, 27.74], [-4.32, -8.49, 27.24], [-4.2, -3.92, 27.06], [-3.45, -6.25, 26.8], [-5.1, -10.55, 25.91], [-5.63, -7.62, 25.5], [-4.46, -4.61, 24.61], [-3.71, -6.92, 24.36], [-6.42, -9.7, 24.14], [-2.51, -3.78, 23.65], [-5.21, -6.56, 23.41], [-4.46, -8.87, 23.17], [-3.31, -5.87, 22.27], [-6.66, -10.28, 21.92], [-5.5, -7.21, 20.94], [-4.73, -9.55, 20.82], [-4.61, -5.01, 20.43], [-3.53, -6.41, 19.97], [-6.25, -9.19, 19.92], [-2.62, -4.19, 19.54], [-4.37, -8.61, 18.71], [-4.91, -5.62, 18.09], [-8.07, -5.46, 31.74], [-7.26, -7.57, 31.44], [-4.4, -13.01, 31.24], [-6.08, -4.52, 31.03], [-0.37, -2.49, 30.75], [0.39, -4.81, 30.58], [-6.88, -6.62, 29.45], [-4.62, -13.53, 29.09], [-0.64, -3.21, 28.26], [-2.69, -12.82, 28.01], [0.21, -1.0, 27.74], [-7.14, -7.27, 27.24], [-4.2, -12.45, 27.06], [-6.27, -5.03, 26.8], [0.53, -4.46, 25.91], [0.0, -1.52, 25.5], [-4.46, -13.15, 24.61], [-6.52, -5.7, 24.36], [-0.79, -3.61, 24.14], [-2.5, -12.31, 23.65], [-8.02, -5.34, 23.41], [-7.27, -7.65, 23.17], [-6.1, -4.65, 22.28], [-1.03, -4.19, 21.92], [0.16, -1.12, 20.94], [0.89, -3.45, 20.77], [-4.56, -13.52, 20.52], [-6.32, -5.13, 20.01], [-0.61, -3.07, 19.97], [-2.57, -12.7, 19.44], [-7.28, -7.52, 18.49], [-4.88, -14.05, 18.24]], "relaxed_positions_A": [[-2.81, -11.38, 6.66], [-4.22, -10.57, 7.53], [-5.63, -9.75, 8.52], [-5.63, -9.75, 10.49], [-5.65, -9.74, 12.5], [-2.83, -11.38, 13.49], [-4.22, -10.56, 14.43], [-3.74, -11.0, 17.79], [-4.22, -8.94, 6.66], [-5.63, -8.13, 7.53], [-7.04, -7.32, 8.52], [-7.04, -7.32, 10.49], [-7.04, -7.32, 12.5], [-4.23, -8.96, 13.46], [-5.62, -8.13, 14.44], [-5.47, -7.8, 16.56], [-5.63, -6.5, 6.66], [-7.04, -5.69, 7.53], [-8.44, -4.88, 8.52], [-0.0, -0.0, 10.49], [-5.62, -14.61, 12.49], [-5.62, -6.51, 13.45], [-7.04, -5.69, 14.38], [-7.05, -5.77, 16.46], [-1.41, -8.94, 6.66], [-2.81, -8.13, 7.53], [-4.22, -7.32, 8.52], [-4.22, -7.32, 10.49], [-4.22, -7.32, 12.49], [-1.41, -8.95, 13.44], [-2.82, -8.17, 14.41], [-2.98, -8.7, 16.56], [-2.81, -6.5, 6.66], [-4.22, -5.69, 7.53], [-5.63, -4.88, 8.52], [-5.63, -4.88, 10.49], [-5.63, -4.87, 12.49], [-2.8, -6.51, 13.44], [-4.2, -5.7, 14.4], [-3.31, -5.98, 16.36], [-4.22, -4.06, 6.66], [-5.63, -3.25, 7.53], [-4.22, -12.19, 8.52], [-4.22, -12.19, 10.49], [-4.22, -12.18, 12.5], [-4.21, -4.06, 13.48], [-5.62, -3.26, 14.47], [-5.6, -3.51, 16.7], [1.41, -8.94, 6.66], [0.0, -8.13, 7.53], [-1.41, -7.32, 8.52], [-1.41, -7.32, 10.49], [-1.4, -7.32, 12.48], [1.41, -8.92, 13.45], [-0.01, -8.11, 14.38], [-0.44, -8.19, 16.41], [0.0, -6.5, 6.66], [-1.41, -5.69, 7.53], [-2.81, -4.88, 8.52], [-2.82, -4.88, 10.49], [-2.81, -4.88, 12.49], [0.01, -6.47, 13.46], [-1.4, -5.68, 14.43], [-0.62, -5.48, 16.99], [-1.41, -4.06, 6.66], [-2.81, -3.25, 7.53], [-4.22, -2.44, 8.52], [-4.22, -2.44, 10.49], [-4.22, -2.44, 12.5], [-1.42, -4.06, 13.48], [-2.82, -3.25, 14.44], [-2.96, -3.54, 17.13], [-2.81, -1.63, 6.66], [-1.41, -10.57, 7.53], [-2.81, -9.75, 8.52], [-2.82, -9.75, 10.49], [-2.82, -9.77, 12.49], [-2.82, -1.64, 13.47], [-1.41, -10.58, 14.42], [-1.04, -10.91, 16.6], [-5.63, -11.38, 6.66], [1.41, -5.69, 7.53], [0.0, -4.88, 8.52], [-0.0, -4.88, 10.49], [0.0, -4.86, 12.5], [-5.63, -11.35, 13.47], [1.4, -5.68, 14.43], [-6.47, -10.12, 17.76], [-7.04, -8.94, 6.66], [0.0, -3.25, 7.53], [-1.41, -2.44, 8.52], [-1.41, -2.44, 10.49], [-1.41, -2.44, 12.5], [-7.05, -8.95, 13.5], [-0.03, -3.24, 14.45], [-0.4, -2.87, 16.64], [0.0, -1.63, 6.66], [-1.41, -0.81, 7.53], [0.0, -9.75, 8.52], [-0.0, -9.75, 10.49], [0.01, -9.75, 12.49], [-0.01, -1.62, 13.45], [1.42, -10.53, 14.41], [1.58, -9.99, 16.51], [-7.04, -4.06, 6.66], [-5.63, -13.0, 7.53], [1.41, -7.32, 8.52], [1.41, -7.32, 10.49], [1.41, -7.3, 12.49], [-4.21, -13.8, 13.47], [-5.63, -12.96, 14.44], [-5.68, -12.4, 16.52], [-2.46, -7.93, 31.76], [-1.65, -10.04, 31.46], [-1.61, -5.72, 31.26], [-0.47, -6.99, 31.05], [-3.21, -9.83, 30.77], [-2.44, -12.16, 30.6], [-1.27, -9.09, 29.47], [-1.82, -6.25, 29.12], [-3.48, -10.56, 28.28], [0.1, -5.54, 28.03], [-2.63, -8.35, 27.76], [-1.53, -9.74, 27.26], [-1.4, -5.17, 27.08], [-0.66, -7.5, 26.82], [-2.31, -11.8, 25.93], [-2.83, -8.87, 25.52], [-1.67, -5.86, 24.63], [-0.92, -8.17, 24.38], [-3.62, -10.95, 24.16], [0.29, -5.03, 23.67], [-2.42, -7.8, 23.44], [-1.66, -10.12, 23.19], [-0.5, -7.1, 22.31], [-3.84, -11.53, 21.91], [-2.66, -8.46, 21.0], [-1.91, -10.78, 20.79], [-1.82, -6.26, 20.51], [-0.68, -7.63, 20.06], [-3.4, -10.4, 19.91], [0.12, -5.4, 19.55], [-1.52, -9.79, 18.65], [-2.03, -7.0, 18.27], [0.36, -9.15, 31.76], [-1.65, -1.51, 31.46], [1.21, -6.94, 31.26], [-6.1, -13.09, 31.05], [-0.4, -11.05, 30.77], [-2.44, -3.63, 30.6], [1.54, -10.31, 29.47], [0.99, -7.47, 29.12], [-0.66, -11.77, 28.28], [-5.53, -11.63, 28.03], [0.19, -9.57, 27.76], [-1.53, -1.21, 27.26], [1.41, -6.39, 27.08], [2.16, -8.72, 26.82], [-2.31, -3.27, 25.93], [-0.02, -10.09, 25.52], [1.15, -7.08, 24.63], [1.9, -9.39, 24.38], [-3.62, -2.42, 24.16], [-5.34, -11.13, 23.67], [0.4, -9.02, 23.44], [-1.66, -1.58, 23.2], [2.33, -8.31, 22.33], [-3.84, -3.0, 21.91], [0.18, -9.69, 20.99], [-1.91, -2.26, 20.8], [1.02, -7.44, 20.59], [2.14, -8.8, 20.09], [-0.6, -11.6, 20.0], [-5.46, -11.52, 19.64], [-1.67, -1.52, 18.52], [0.91, -7.99, 18.31], [-5.28, -6.71, 31.76], [-4.46, -8.82, 31.46], [-4.42, -4.51, 31.26], [-3.29, -5.78, 31.05], [-6.03, -8.61, 30.77], [-5.26, -10.94, 30.6], [-4.09, -7.87, 29.47], [-4.64, -5.03, 29.12], [-6.29, -9.34, 28.28], [-2.72, -4.32, 28.03], [-5.44, -7.13, 27.76], [-4.34, -8.52, 27.26], [-4.22, -3.95, 27.08], [-3.47, -6.28, 26.82], [-5.12, -10.59, 25.93], [-5.65, -7.65, 25.52], [-4.48, -4.64, 24.63], [-3.73, -6.95, 24.38], [-6.44, -9.73, 24.16], [-2.53, -3.81, 23.67], [-5.23, -6.58, 23.43], [-4.48, -8.9, 23.18], [-3.32, -5.89, 22.28], [-6.68, -10.31, 21.92], [-5.51, -7.22, 20.96], [-4.74, -9.57, 20.81], [-4.6, -5.02, 20.46], [-3.53, -6.42, 19.99], [-6.26, -9.21, 19.91], [-2.63, -4.17, 19.51], [-4.38, -8.6, 18.7], [-4.93, -5.63, 18.13], [-8.09, -5.49, 31.76], [-7.28, -7.61, 31.46], [-4.42, -13.04, 31.26], [-6.1, -4.56, 31.05], [-0.4, -2.52, 30.77], [0.37, -4.84, 30.6], [-6.9, -6.66, 29.47], [-4.64, -13.56, 29.12], [-0.66, -3.24, 28.28], [-2.72, -12.85, 28.03], [0.19, -1.04, 27.76], [-7.16, -7.3, 27.26], [-4.22, -12.48, 27.08], [-6.29, -5.06, 26.82], [0.51, -4.49, 25.93], [-0.02, -1.55, 25.52], [-4.48, -13.18, 24.63], [-6.55, -5.73, 24.38], [-0.81, -3.64, 24.16], [-2.52, -12.35, 23.66], [-8.04, -5.36, 23.43], [-7.3, -7.67, 23.18], [-6.12, -4.67, 22.3], [-1.05, -4.21, 21.92], [0.15, -1.14, 20.96], [0.88, -3.48, 20.76], [-4.58, -13.54, 20.55], [-6.32, -5.15, 20.04], [-0.61, -3.09, 19.97], [-2.59, -12.72, 19.42], [-7.26, -7.5, 18.52], [-4.88, -14.06, 18.28]], "largest_force_eV_per_A": 0.041}, "notes_on_the_results": {"warnings": ["The joined cell has rearranged, moving an atom of Pt in PtCoO₂ by 1.5 Å, and another search could end elsewhere.", "The crystals have begun to react or mix, and the values include that. These atoms have lost at least half of their shortest bonds to their own crystal, and are bonded to the other: 2 Pt of PtCoO₂ (from O to B) and 2 Pt of PtCoO₂ (from O to Ti)."]}, "run_times": ["structure search with the learned potential PET-MAD and D3 (240 atoms): 1,222 s on 16 vCPUs (AMD EPYC).", "r²SCAN+rVV10 relaxation of a slab in our DFT code, 6 runs (112 to 240 atoms): 72 to 3,031 s each on 16 vCPUs (AMD EPYC, Intel Xeon).", "r²SCAN+rVV10 single point of a slab in our DFT code, 3 runs (240 atoms): 316 to 525 s each on 60 vCPUs (Intel Xeon).", "r²SCAN+rVV10 single point of a slab in our DFT code, 3 runs (112 to 128 atoms): 95 to 165 s each on 16 vCPUs (AMD EPYC).", "r²SCAN+rVV10 relaxation of a slab in our DFT code (128 atoms): 542 s on 16 vCPUs (AMD EPYC).", "r²SCAN+rVV10 single point of a slab in our DFT code (128 atoms): 470 s on 16 vCPUs (AMD EPYC)."]}